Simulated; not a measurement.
{"formula": "AgV2Cl8", "space_group": "C2/m", "property": "magnetic ground state among collinear orders", "method": {"name": "r²SCAN+U+rVV10 (U = 1 eV on V)", "program": "dft", "known_error": "On oxides and halides with a U in our tests, it told rightly whether a magnet has a net moment or is an antiferromagnet in 158 of 184, missed measured ordered moments by 0.3 μB on average, and gave an order to 10 of 11 that really have none. Its competing phases and elements may have used any of our builds. Put on one zero, their energies agreed within 0.13 meV per atom in nine of ten, but about one magnetic run in fifty ended in another state."}, "notes": ["The moments are spins alone, and a site's is that within a sphere whose radius is about 0.4 of its atom's shortest bond.", "A label such as Cl1 counts that element's sites, in the structure's order.", "The polarisation is averaged over about 0.1 eV."], "caution": "Some of these results are doubtful; see the notes after them.", "structure": {"cell": {"a": 12.707, "b": 7.561, "c": 6.227, "beta": 98.73}, "sites": [["Ag", "2a", 0, 0, 0], ["V", "4i", 0.1838, 0, 0.6416], ["Cl", "4i", 0.1719, 0, 0.2838], ["Cl", "4i", 0.3527, 0, 0.7611], ["Cl", "8j", 0.1001, 0.2302, 0.7508]], "relaxed_in": "r²SCAN+U+rVV10 (U = 1 eV on V)", "starting_structure": "a calculated one from the Alexandria database"}, "values": {"magnetic_order": "ferromagnetic", "kind_of_order_is_decided_in_this_method": false, "net_moment_μB_per_formula_unit": 3.0, "magnetisation_T": 0.12, "site_moments_μB": {"Ag": -0.07, "V": 1.37, "Cl1": -0.04}, "spin_polarisation_at_fermi_level_percent": 100, "whole_band_gap_of_the_insulating_spin_eV": 3.28, "list_of_orders": [{"order": "parallel spins", "energy_meV_per_magnetic_atom": 0}, {"order": "spins opposed in none of the V–V pairs at 4.60 Å, none at 4.74 Å and all at 5.90 Å", "energy_meV_per_magnetic_atom": 0.4}, {"order": "spins opposed in all of the V–V pairs at 4.60 Å, none at 4.74 Å and none at 5.90 Å", "energy_meV_per_magnetic_atom": 3.0}, {"order": "spins opposed in all of the V–V pairs at 4.60 Å, none at 4.74 Å and all at 5.90 Å", "energy_meV_per_magnetic_atom": 6.2}]}, "ground_state": {"method": "r²SCAN+U+rVV10", "program": "dft", "energy_above_hull_meV_per_atom": 108}, "notes_on_the_results": {"notes": ["By their coarse meshes of k-points, the list's energies can be several meV off.", "The crystal's relaxation moved far from the starting structure.", "The magnetic order is undecided, since the lowest states are too close to rank with confidence. One of them has opposed spins and no net moment, and the values are for another.", "This is the lowest state found from 19 collinear starts. The list's distances and energies, per V, are from rougher runs with fewer k-points, on the structure relaxed from parallel spins. With the two compared states relaxed and with the full k-points, the best other state lies 0.5 meV per V higher. The list leaves out further states, from +15.0 up.", "The electrons with a U may settle in several states, and this is the lowest that a search found in this cell.", "The ground state's Fermi level lies about 0.5 eV below a gap of about 1.2 eV, with 1 hole between them for every 11 atoms. It is a half-metal, with its gap in the minority spin.", "The crystal comes out as a metal with its U, which suits insulators: a U favours moments, and an order of charges or orbitals that would open a gap can be missed."]}}